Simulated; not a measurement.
{"formula": "LaNiPtAl", "space_group": "R3m", "property": "electric field gradients and quadrupole couplings", "method": {"name": "r²SCAN", "program": "our DFT code", "known_error": "These runs use's own PAW data, which differ from the ground state's."}, "notes": ["The gradients are for atoms at rest. Vzz is the tensor's principal value of largest size. A coupling is the size of eQVzz/h, for the isotope's tabulated quadrupole moment Q (Stone, IAEA, INDC(NDS)-0833, 2021).", "Spin–orbit coupling is left out, which can move the gradients at and beside Pt. In our tests it moved some heavy elements' by next to nothing, and Bi's in Bi₂Se₃ by over half.", "We haven't compared a gradient at Pt with measurement, so the known error doesn't cover it."], "caution": "Some of these results are doubtful; see the notes after them.", "structure": {"cell": {"a": 4.264, "c": 15.132}, "sites": [["La", "3a", 0, 0, 0], ["Ni", "3a", 0, 0, 0.1994], ["Pt", "3a", 0, 0, 0.7968], ["Al", "3a", 0, 0, 0.5013]], "relaxed_in": "r²SCAN", "starting_structure": "a calculated one from the Alexandria database"}, "values": {"sites": {"La": {"Vzz_1e21_V_per_m2": -14.5, "asymmetry": 0.0, "isotope": "139La", "quadrupole_coupling_size_MHz": 72.0, "highest_NQR_line_MHz": 15.4}, "Ni": {"Vzz_1e21_V_per_m2": 3.42, "asymmetry": 0.0, "isotope": "61Ni", "quadrupole_coupling_size_MHz": 13.4, "highest_NQR_line_MHz": 6.7}, "Pt": {"Vzz_1e21_V_per_m2": 28.3, "asymmetry": 0.0, "Vzz_axis": "along c"}, "Al": {"Vzz_1e21_V_per_m2": 3.79, "asymmetry": 0.0, "isotope": "27Al", "quadrupole_coupling_size_MHz": 13.4, "highest_NQR_line_MHz": 4.03}}}, "ground_state": {"method": "r²SCAN", "program": "our DFT code", "energy_above_hull_meV_per_atom": 110, "magnetic_order": "none"}, "notes_on_the_results": {"notes": ["By Löwdin's projections in our DFT code, Pt's d orbitals hold 9.04 electrons, and dxy + dx²−y² − (dxz + dyz)/2 − dz² is −0.06, with z along the axis of Vzz. These counts move charge from anions to cations, so they compare only between sites with like neighbours, and to about 0.03 electron. A positive imbalance makes Vzz more positive, but uneven p orbitals, which aren't counted, often outweigh it.", "The gradient at Pt is what is left of large parts that cancel.", "The gradient at Ni is less sure than the known error says. In our repeats of gradients over 0.3 × 10²¹ V/m² that passed our other checks, our DFT code's and VASP's sizes differed by over a quarter at 17 of 48 sites of Ni, against 4% of the sites of most other elements.", "At La, Ni and Al, a coarser mesh of k-points may change the gradient by up to a quarter, or by 0.04 × 10²¹ V/m² where it is small."]}, "run_times": {"this_property": ["Our DFT code, r²SCAN single point with electric field gradients (4 atoms, 16,000 k-points): 2.2 min on 4 vCPUs (Intel Xeon).", "Our DFT code, r²SCAN single point with electric field gradients on a coarser k-mesh as a check (4 atoms, 5,600 k-points): 2.4 min on 4 vCPUs (Intel Xeon).", "Our DFT code, r²SCAN single point (4 atoms, 3,125 k-points): 77 s on 4 vCPUs (Intel Xeon).", "Together these used 24 vCPU-minutes."]}}